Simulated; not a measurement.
{"formula": "Ba3Pd4Sn2", "space_group": "C2/m", "property": "Bader charges", "method": {"name": "r²SCAN, with Bader's analysis of the density", "program": "our DFT code", "known_error": "In our tests on over 100 crystals, our DFT code's and VASP's mean charges of an element differed by 0.01 e in the median, and by about 0.3 e at most, in perchlorates, where our DFT code's match a calculation with all the electrons."}, "notes": ["Sites are numbered by element in the order of the structure's list, and are given only where an element's atoms differ by 0.05 e or more.", "A Bader charge is not an oxidation state: in a salt it's usually smaller, and in an alloy it also counts how the atoms share the space.", "Our own script averages the atoms' charges, and gives any maximum of the density on a bond between two like atoms of a non-metal or metalloid to those atoms.", "Electrons between the atoms, as in an electride, count as an atom's unless the density has a maximum there.", "The values leave out spin–orbit coupling."], "values": {"mean_charges_e": {"Ba": 1.22, "Pd": -0.81, "Sn": -0.21}, "charges_of_unlike_sites_e": {"Ba1": 1.29, "Ba2": 1.18, "Pd1": -0.89, "Pd2": -0.72}, "mean_basin_volumes_Å3": {"Ba": 28.5, "Pd": 25.3, "Sn": 29.5}}, "structure": {"cell": {"a": 11.664, "b": 4.693, "c": 9.156, "beta": 101.25}, "sites": [["Ba", "2a", 0, 0, 0], ["Ba", "4i", 0.3751, 0, 0.6139], ["Pd", "4i", 0.0856, 0, 0.6408], ["Pd", "4i", 0.2594, 0, 0.9141], ["Sn", "4i", 0.321, 0, 0.2145]], "relaxed_in": "r²SCAN", "starting_structure": "a calculated one from the Alexandria database"}, "ground_state": {"method": "r²SCAN", "program": "our DFT code", "energy_above_hull_meV_per_atom": 46, "magnetic_order": "none"}, "run_times": {"this_property": ["Our DFT code, r²SCAN single point with Bader charges (9 atoms, 432 k-points): 20 s on 16 vCPUs (AMD EPYC)."]}}